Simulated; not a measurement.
{"title": "AsH₃(g) → AsH₂* + H*, at two bonded surface atoms (bare In and bare As) on GaAs(110)", "sort": "dissociative adsorption", "process": "epitaxy on GaAs from the vapour, or its doping, pretreatment or contamination", "equation": "AsH₃(g) → AsH₂* + H*", "surface": "GaAs(110): unreconstructed, and the face of cleavage rather than the usual one of growth. It is clean. The site is two bonded surface atoms (In and As), which are bare. In the equation, * marks a group on the surface.", "molecules": ["arsine"], "series": [{"series": "dissociative adsorption, as the site's atoms change (reaction: AsH₃(g) → AsH₂* + H*; crystal: GaAs; face: (110); cover of the other sites: none; site: two bonded surface atoms)", "what_changes": "the site's atoms", "here": "at two bonded surface atoms (bare In and bare As)"}, {"series": "dissociative adsorption, as the reaction changes (crystal: GaAs; face: (110); cover of the other sites: none; at two bonded surface atoms (bare In and bare As))", "what_changes": "the reaction", "here": "AsH₃(g) → AsH₂* + H*"}], "method": {"slab": "The slab has 5 atomic layers, and was built at the bulk's r²SCAN+rVV10 lattice constants. Its lowest layer is held, as is the underside's ending of H. The top's reconstruction and cover were chosen, and weren't tested against others. For this record DFT relaxed all but the 24 held atoms of the slab's 72 (Ga₂₉InAs₃₀H₁₂), in a periodic cell of 11.98 by 11.30 Å at 90° (1.35 nm²) that is 25 Å high.", "dft": "Plane-wave PAW DFT in our DFT code, with a cutoff of 510 eV (around which the plane waves fade out), a 2×2 mesh of k-points shifted from Γ by 0.5 and 0.5 of a step, Gaussian smearing of 0.02 eV and a dipole correction. Each gas is one molecule in a box, at the same cutoff. Structures were converged on r²SCAN+rVV10's own forces, to 0.03 eV/Å unless a doubt says otherwise, by our optimiser, in which a learned potential only chooses the next point. Each energy is then a single point with a search for lower electronic states, magnetic ones included. The values in HSE06-D3(BJ), rev-vdW-DF2, RPBE and ωB97M-V are such single points on r²SCAN+rVV10's structures, and not those methods' own minima or saddles. RPBE has no dispersion term, so can put a state that dispersion binds, as it does a large adsorbed molecule, far too high.", "search": "Paths were searched with the potential PET-MAD (PET-MAD-S 1.6, learned from r²SCAN without spin), with D3(BJ) added. From 2 choices of reacting atoms it relaxed 102 poses with the bonds half made, tried to climb from 16 of them to saddles, and drove the bonds from 10 other starts, and found 10 paths, repeats included. The choices were of these sorts: AsH₂ goes to the In atom and H to the As atom; AsH₂ goes to the As atom and H to the In atom. 5 of the lowest paths were then tried in DFT. The record gives one that runs downhill from the gas if there is one, and otherwise the lowest, preferring those without side reactions. Each saddle has a negative curvature in DFT, and was followed down on both sides. A lower path, or another reaction altogether, may exist. Any barrier between the gas and the path's start wasn't searched for in DFT.", "zero_point_terms": "They are harmonic, from the vibrations of 10 atoms at and around the reacting bonds, with all the others held. Each is for r²SCAN+rVV10's own states, and needn't suit a method whose value is between others.", "warnings": "The optimiser's points go through the program's interface for dynamics, which can warn of a trajectory's energy whenever the search jumps to an unrelated structure. A real change of electronic state at a given structure shows against its single point, and is then listed as a doubt."}, "known_errors": ["This sort of step missed our check against measurements. Against 3 measured activation energies of hydrides' and HCl's sticking on Si(001) and Ge(001), with zero-point terms added and the lowest of our mechanisms for each, r²SCAN+rVV10 was off by 0.33 eV on average (98% of their mean size), and too low in each. On the same structures the error was 0.26 eV (77%) in HSE06-D3(BJ), 0.21 eV (62%) in rev-vdW-DF2, 0.19 eV (57%) in RPBE. An apparent activation energy of sticking is only a rough measure of the saddle's energy from the gas.", "In 94 random steps of this kind, a second search with two to four times the tries found a path more than 0.1 eV lower, or one with no barrier, in 6, where barriers averaged 1.0 eV. Six slower ones hadn't ended, and neither search can find a mechanism that wasn't among its routes.", "On our structures, mostly of non-metals, VASP's single points repeated 133 of r²SCAN+rVV10's barriers to 0.008 eV on average (1% of their mean size), and 159 reaction energies to 0.012 eV (1%). A finer k-mesh moved such values by under 0.01 eV on average (under 1%), and by 0.17 eV at most.", "Energies are electronic ones, extrapolated to no smearing, with no zero-point, thermal or entropy terms and no spin–orbit coupling. They hold for this slab and coverage, and the slab's size wasn't varied for this case."], "reacting_bonds": {"site_and_mechanism": "AsH₂ goes to the In atom and H to the As atom", "bonds_to_form": ["As73–In5", "H74–As2"], "bonds_to_break": ["As73–H74"]}, "outcome": "One saddle was found on the path.", "values": [{"quantity": "barrier", "definition": "The energy of the saddle less that of the path's start.", "eV": {"r²SCAN+rVV10": 1.27, "HSE06-D3(BJ)": 1.32, "rev-vdW-DF2": 1.23, "RPBE": 1.25, "ωB97M-V": 1.6}, "agreement": "The slab's 4 methods with dispersion span 0.37 eV, or 29% of r²SCAN+rVV10's value.", "zero_point_term_to_add_eV": {"r²SCAN+rVV10": -0.1}}, {"quantity": "saddle's energy from the gas", "definition": "The energy of the saddle less that of the reactants apart. It's negative where the saddle lies below the gas's level.", "eV": {"r²SCAN+rVV10": 0.63, "HSE06-D3(BJ)": 0.53, "rev-vdW-DF2": 0.74, "RPBE": 1.19, "ωB97M-V": 0.93}, "agreement": "The slab's 4 methods with dispersion agree on the sign, and span 0.40 eV, or 63% of r²SCAN+rVV10's value. RPBE, without dispersion, has the same sign as r²SCAN+rVV10.", "zero_point_term_to_add_eV": {"r²SCAN+rVV10": -0.05}}, {"quantity": "reverse barrier", "definition": "The energy of the saddle less that of the path's end.", "eV": {"r²SCAN+rVV10": 1.33, "HSE06-D3(BJ)": 1.39, "rev-vdW-DF2": 1.3, "RPBE": 1.33, "ωB97M-V": 1.65}, "agreement": "The slab's 4 methods with dispersion span 0.35 eV, or 26% of r²SCAN+rVV10's value.", "zero_point_term_to_add_eV": {"r²SCAN+rVV10": -0.07}}, {"quantity": "adsorption energy", "definition": "The energy of the path's start less that of the reactants apart. It's negative where the gas binds, before it reacts. Only places near the reacting sites were searched.", "eV": {"r²SCAN+rVV10": -0.63, "HSE06-D3(BJ)": -0.79, "rev-vdW-DF2": -0.48, "RPBE": -0.06, "ωB97M-V": -0.67}, "agreement": "The slab's 4 methods with dispersion agree on the sign, and span 0.31 eV, or 49% of r²SCAN+rVV10's value. RPBE, without dispersion, has the same sign as r²SCAN+rVV10.", "zero_point_term_to_add_eV": {"r²SCAN+rVV10": 0.05}}, {"quantity": "reaction energy", "definition": "The energy of the path's end less that of the reactants apart. It's negative where the step releases energy. The product is the minimum in which this path ends, and may not be the lowest.", "eV": {"r²SCAN+rVV10": -0.69, "HSE06-D3(BJ)": -0.85, "rev-vdW-DF2": -0.55, "RPBE": -0.14, "ωB97M-V": -0.72}, "agreement": "The slab's 4 methods with dispersion agree on the sign, and span 0.30 eV, or 43% of r²SCAN+rVV10's value. RPBE, without dispersion, has the same sign as r²SCAN+rVV10.", "zero_point_term_to_add_eV": {"r²SCAN+rVV10": 0.02}}], "rate_constants": {"about": "log₁₀ of rates in s⁻¹ over one saddle at one site, by harmonic transition-state theory. Each takes its method's energies, and r²SCAN+rVV10's quantum vibrations of the atoms that the zero-point terms cover, with those under 50 cm⁻¹ raised to that. The spread is that of the methods with dispersion. It isn't the whole error, since tunnelling, other paths, anharmonic motion and the other atoms' entropy are left out. None is given where a barrier is too low for the theory, or from a molecule that the method binds by under 3kT. They haven't been checked against measurements, and aren't rates of growth or etching.", "tables": [{"of": "From the gas over the saddle. It's for a free site and an ideal gas at 1 Torr, and holds while adsorbed molecules mostly desorb again. None is given where they would mostly fill the site.", "rates": [{"celsius": 400, "log10_per_second": {"r²SCAN+rVV10": -2.3, "HSE06-D3(BJ)": -1.5, "rev-vdW-DF2": -3.1, "RPBE": -6.4, "ωB97M-V": -4.5}, "spread_in_decades": 3.0}, {"celsius": 550, "log10_per_second": {"r²SCAN+rVV10": -1.3, "HSE06-D3(BJ)": -0.7, "rev-vdW-DF2": -2.0, "RPBE": -4.7, "ωB97M-V": -3.1}, "spread_in_decades": 2.4}, {"celsius": 700, "log10_per_second": {"r²SCAN+rVV10": -0.6, "HSE06-D3(BJ)": -0.1, "rev-vdW-DF2": -1.2, "RPBE": -3.5, "ωB97M-V": -2.2}, "spread_in_decades": 2.1}]}, {"of": "From the path's start over the saddle. The molecule can desorb instead, so this doesn't rank gases by how readily they react.", "rates": [{"celsius": 400, "log10_per_second": {"r²SCAN+rVV10": 3.5, "HSE06-D3(BJ)": 3.1, "rev-vdW-DF2": 3.8, "RPBE": null, "ωB97M-V": 1.0}, "spread_in_decades": 2.8}, {"celsius": 550, "log10_per_second": {"r²SCAN+rVV10": 5.1, "HSE06-D3(BJ)": 4.8, "rev-vdW-DF2": 5.4, "RPBE": null, "ωB97M-V": 3.1}, "spread_in_decades": 2.3}, {"celsius": 700, "log10_per_second": {"r²SCAN+rVV10": 6.3, "HSE06-D3(BJ)": 6.0, "rev-vdW-DF2": 6.5, "RPBE": null, "ωB97M-V": 4.5}, "spread_in_decades": 2.0}]}, {"of": "Backwards from the path's end over the saddle.", "rates": [{"celsius": 400, "log10_per_second": {"r²SCAN+rVV10": 2.8, "HSE06-D3(BJ)": 2.4, "rev-vdW-DF2": 3.0, "RPBE": 2.8, "ωB97M-V": 0.4}, "spread_in_decades": 2.6}, {"celsius": 550, "log10_per_second": {"r²SCAN+rVV10": 4.5, "HSE06-D3(BJ)": 4.2, "rev-vdW-DF2": 4.7, "RPBE": 4.5, "ωB97M-V": 2.5}, "spread_in_decades": 2.2}, {"celsius": 700, "log10_per_second": {"r²SCAN+rVV10": 5.8, "HSE06-D3(BJ)": 5.4, "rev-vdW-DF2": 5.9, "RPBE": 5.7, "ωB97M-V": 4.1}, "spread_in_decades": 1.8}]}]}, "states": {"about": "All of these are r²SCAN+rVV10's, unless a key names another method. An atom's number is its place in the cell, and a bonded neighbour is any atom within about 1.3 times the sum of the covalent radii, which at a saddle can be a mere contact. Energies count from the surface before the step, with any arriving gas far away. An imaginary wavenumber is from DFT's curvature along a direction that the optimiser's model gave, so its size is a lower limit. Stiff vibrations are the harmonic ones above 1300 cm⁻¹, of the atoms around the reacting bonds alone. A slab's gap and edges are those of the whole thin slab at its k-points, surface states and underside included, so they aren't the material's own. Those points omit Γ, so they can overstate even the slab's gap, and serve only to compare states. Where a molecule has no bound empty level, its LUMO is a state of its box. The dipole is the whole cell's, and is positive where its positive end is on top.", "in_order": [{"state": "the surface before the step", "is": "a minimum", "bonded_neighbours_Å": {"As2": "Ga4 2.40, Ga14 2.47, In5 2.58", "In5": "As2 2.58, As3 2.58, As17 2.58"}, "bader_charges_e": {"As2": -0.65, "In5": 0.75}, "gap_eV": {"r²SCAN+rVV10": 1.76, "HSE06-D3(BJ)": 2.13}, "band_edges_from_the_vacuum_eV": {"r²SCAN+rVV10": {"highest_filled": -5.44, "lowest_empty": -3.69}, "HSE06-D3(BJ)": {"highest_filled": -5.61, "lowest_empty": -3.48}}, "dipole_e_Å": -0.09}, {"state": "the arriving gas", "is": "a molecule of AsH₃", "lengths_Å": {"As73–H74": 1.52}, "stiff_vibrations_per_cm": [2189, 2204, 2204], "bonded_neighbours_Å": {"As73": "H76 1.52, H75 1.52, H74 1.52", "H74": "As73 1.52"}, "bader_charges_e": {"As73": 0.75, "H74": -0.25}, "homo_lumo_gap_eV": {"r²SCAN+rVV10": 6.79, "HSE06-D3(BJ)": 6.85}}, {"state": "the path's start", "is": "a minimum", "energy_eV": -0.63, "lengths_Å": {"As73–In5": 2.87, "H74–As2": 4.28, "As73–H74": 1.51}, "stiff_vibrations_per_cm": [2216, 2246, 2266], "bonded_neighbours_Å": {"As2": "Ga4 2.39, Ga14 2.46, In5 2.60", "In5": "As17 2.59, As2 2.60, As3 2.60, As73 2.87", "As73": "H76 1.50, H75 1.50, H74 1.51, In5 2.87", "H74": "As73 1.51"}, "bader_charges_e": {"As2": -0.67, "In5": 0.79, "As73": 0.73, "H74": -0.22, "sum over the atoms from the gas": 0.11}, "gap_eV": {"r²SCAN+rVV10": 1.77, "HSE06-D3(BJ)": 2.16}, "dipole_e_Å": 0.27}, {"state": "the saddle", "is": "a saddle", "energy_eV": 0.63, "lengths_Å": {"As73–In5": 2.67, "H74–As2": 1.76, "As73–H74": 1.89}, "angles_deg": {"H74–As73–In5": 77, "As73–H74–As2": 123}, "imaginary_wavenumber_per_cm": 782, "stiff_vibrations_per_cm": [2130, 2221], "bonded_neighbours_Å": {"As2": "H74 1.76, Ga4 2.39, Ga14 2.46, In5 2.66", "In5": "As17 2.59, As3 2.60, As2 2.66, As73 2.67", "As73": "H75 1.51, H76 1.52, H74 1.89, In5 2.67", "H74": "As2 1.76, As73 1.89"}, "bader_charges_e": {"As2": -0.65, "In5": 0.8, "As73": 0.29, "H74": 0.0, "sum over the atoms from the gas": -0.14}, "gap_eV": {"r²SCAN+rVV10": 1.79, "HSE06-D3(BJ)": 2.18}, "dipole_e_Å": 0.01}, {"state": "the path's end", "is": "a minimum", "energy_eV": -0.69, "lengths_Å": {"As73–In5": 2.61, "H74–As2": 1.51, "As73–H74": 4.47}, "stiff_vibrations_per_cm": [2161, 2173, 2184], "bonded_neighbours_Å": {"As2": "H74 1.51, Ga4 2.41, Ga14 2.46, In5 2.72", "In5": "As73 2.61, As3 2.61, As17 2.66, As2 2.72", "As73": "H76 1.52, H75 1.52, In5 2.61", "H74": "As2 1.51"}, "bader_charges_e": {"As2": -0.32, "In5": 0.8, "As73": 0.26, "H74": -0.21, "sum over the atoms from the gas": -0.44}, "gap_eV": {"r²SCAN+rVV10": 1.79, "HSE06-D3(BJ)": 2.18}, "dipole_e_Å": -0.17}]}, "structures": {"about": "Positions in Å of the reacting groups and the atoms that hold them, with the vacuum along +z. The slab is periodic in its plane, so two bonded atoms may be printed a cell apart. The minima and saddles are r²SCAN+rVV10's.", "the path's start": "As2 3.87 1.04 15.57; As3 8.13 1.02 15.55; Ga4 1.98 2.32 14.83; In5 6.00 2.45 15.11; Ga14 3.98 -0.05 13.36; As17 5.99 4.21 13.21; As73 6.27 4.03 17.49; H74 5.75 3.28 18.69; H75 5.68 5.37 17.83; H76 7.66 4.27 18.01", "the saddle": "As2 3.90 1.18 15.31; As3 8.12 1.03 15.56; Ga4 1.91 2.38 14.79; In5 6.11 2.65 15.26; Ga14 3.99 -0.19 13.27; As17 6.00 4.24 13.23; As73 5.03 2.99 17.68; H74 4.12 1.48 17.03; H75 3.98 4.05 17.47; H76 5.64 3.57 18.95", "the path's end": "As2 3.97 1.36 15.17; As3 8.13 0.99 15.57; Ga4 1.83 2.40 14.79; In5 6.24 2.79 15.60; Ga14 3.99 -0.12 13.21; As17 6.00 4.14 13.32; As73 5.87 3.83 17.97; H74 3.63 0.36 16.26; H75 4.79 4.75 17.44; H76 6.94 4.88 17.71"}, "run_times": ["relaxations with the learned potential PET-MAD and D3(BJ) (72 atoms): 20 s on 8 vCPUs (AMD EPYC).", "search for the step's paths with the learned potential PET-MAD and D3(BJ) (76 atoms): 1,546 s on 16 vCPUs (AMD EPYC).", "r²SCAN+rVV10 relaxation in our DFT code, with the learned potential PET-MAD choosing the steps, 4 runs (72 to 76 atoms): 74 to 185 s each on 16 vCPUs (AMD EPYC, Intel Xeon).", "r²SCAN+rVV10 single point in our DFT code, with a search for lower electronic states, 7 runs (72 to 76 atoms): 122 to 439 s each on 16 vCPUs (AMD EPYC, AMD EPYC 9755, Intel Xeon).", "r²SCAN+rVV10 relaxation of a molecule in our DFT code, with the learned potential PET-MAD choosing the steps (4 atoms): 14 s on 8 vCPUs (AMD EPYC).", "r²SCAN+rVV10 single point of a molecule in our DFT code, with a search for lower electronic states (4 atoms): 15 s on 8 vCPUs (AMD EPYC).", "r²SCAN+rVV10 search for saddles and their ends in our DFT code, with the learned potential PET-MAD choosing the steps (76 atoms): 1,358 s on 16 vCPUs (AMD EPYC).", "rev-vdW-DF2 single point of a molecule in our DFT code, with a search for lower electronic states (4 atoms): 11 s on 8 vCPUs (AMD EPYC).", "RPBE single point of a molecule in our DFT code, with a search for lower electronic states (4 atoms): 7 s on 8 vCPUs (AMD EPYC).", "HSE06-D3(BJ) single point of a molecule in our DFT code, with a search for lower electronic states (4 atoms): 12 s on 8 vCPUs (AMD EPYC).", "ωB97M-V single point of a molecule in our DFT code, with a search for lower electronic states (4 atoms): 36 s on 8 vCPUs (AMD EPYC).", "rev-vdW-DF2 single point in our DFT code, with a search for lower electronic states (72 atoms): 101 s on 16 vCPUs (AMD EPYC).", "RPBE single point in our DFT code, with a search for lower electronic states (72 atoms): 90 s on 16 vCPUs (AMD EPYC).", "HSE06-D3(BJ) single point in our DFT code, with a search for lower electronic states (72 atoms): 22 s on one H100.", "ωB97M-V single point in our DFT code, with a search for lower electronic states (72 atoms): 54 s on one H100.", "rev-vdW-DF2 single points on 3 structures in our DFT code, with a search for lower electronic states (76 atoms): 260 s on 16 vCPUs (AMD EPYC).", "RPBE single points on 3 structures in our DFT code, with a search for lower electronic states (76 atoms): 281 s on 16 vCPUs (AMD EPYC).", "HSE06-D3(BJ) single points on 3 structures in our DFT code, with a search for lower electronic states (76 atoms): 107 s on one H100.", "ωB97M-V single points on 3 structures in our DFT code, with a search for lower electronic states (76 atoms): 183 s on one H100.", "r²SCAN+rVV10 force constants by finite differences in our DFT code, 4 runs (72 to 76 atoms): 529 to 944 s each on 16 vCPUs (AMD EPYC).", "r²SCAN+rVV10 force constants by finite differences in our DFT code (4 atoms): 38 s on 8 vCPUs (AMD EPYC)."]}